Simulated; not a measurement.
{"formula": "Rb3Li2PuBr9", "space_group": "P-3m1", "property": "effective masses", "method": {"name": "r²SCAN+rVV10 without spin–orbit coupling or phonons, as the bare bands' conductivity masses, averaged over each edge's carriers at 300 K", "program": "The DFT code and BoltzTraP2 26.3.1", "known_error": "We have no test on magnets or on bands as narrow as its electrons', whose masses depend strongly on the functional, and whose real carriers often hop as small polarons."}, "notes": ["A carrier's mass is the harmonic mean over directions.", "The distance to the next band is the least at one k-point, among the states within 0.1 eV of the edge.", "The masses are averaged over magnetic domains.", "The moments are held in their order, which a real crystal may have lost at 300 K. Another order, even of nearly the same energy, can halve or double a heavy mass.", "Values are capped at 50 mₑ. A heavier mass is only rough, and the interpolation's noise can make it far too light.", "In reality an actinide's 5f bands are much changed by spin–orbit coupling and by correlation, which are left out, so the figures for any edge that is made of them are only a rough guide.", "The remaining notes are on the crystal's structure and ground state.", "A partly filled 5f shell has several states in r²SCAN, and a calculation can end in one that is up to 0.1 eV per atom above the lowest, with another gap and another ranking of the magnetic orders.", "r²SCAN puts the filled 5f levels of plutonium too high and the empty ones too low, so the real gap may be much wider than r²SCAN's, as it was by 1.5 to 2 eV in our tests of three dioxides.", "r²SCAN+rVV10 can choose the wrong magnetic order, or give one to a crystal that really has none."], "caution": "Some of these results are doubtful; see the notes after them.", "values": {"electron_mass_mₑ": 35, "electron_masses_by_direction_mₑ": {"in the ab plane": "over 50", "along c": 16}, "electron_density_of_states_mass_mₑ": 9.1, "effective_density_of_conduction_states_at_300_K_per_cm3": 6.9e+20, "distance_to_the_next_conduction_band_of_its_spin_eV": 0.17, "hole_mass_mₑ": 2.2, "hole_masses_by_direction_mₑ": {"in the ab plane": 1.5, "along c": 30}, "hole_density_of_states_mass_mₑ": 4.7, "effective_density_of_valence_states_at_300_K_per_cm3": 2.5e+20, "distance_to_the_next_valence_band_of_its_spin_eV": 0.0}, "structure": {"cell": {"a": 7.608, "c": 9.58}, "sites": [["Rb", "1a", 0, 0, 0], ["Rb", "2d", "1/3", "2/3", 0.2875], ["Li", "2d", "1/3", "2/3", 0.882], ["Pu", "1b", 0, 0, 0.5], ["Br", "3e", 0.5, 0, 0], ["Br", "6i", 0.1683, 0.8317, 0.6683]], "relaxed_in": "r²SCAN+rVV10", "starting_structure": "a calculated one from the Alexandria database"}, "ground_state": {"method": "r²SCAN+rVV10", "program": "dft", "energy_above_hull_meV_per_atom": 25, "magnetic_order": "antiferromagnetic"}, "notes_on_the_results": {"notes": ["Electrons: 76 mₑ in the ab plane and 16.5 along c, with a harmonic mean of 34.5. Their density-of-states mass, with all bands and valleys, is 9.12 mₑ. At the edge's own wavevector, the next band of its spin lies 0.31 eV higher. Among the states within 0.1 eV of the edge, that vertical distance falls to about 0.17 eV.", "The gap of these bands, 0.51 eV, is well under HSE06's, 1.40, so their edges may be other states than the real ones, or have other shapes.", "The magnetic cell is twice as large as the crystal's primitive cell. That folds the bands, so the next band can be the same one, brought from another wavevector.", "The remaining notes are on the crystal's structure and ground state.", "The ground state's moments on plutonium are the spins alone, without the orbital moments that spin–orbit coupling brings. The real moments on plutonium, and their order, may be quite different, or they may vanish.", "The spins lie 7.6 Å or more apart and hardly couple, so they would be paramagnetic at all but the lowest temperatures."]}, "run_times": {"this_property": ["r²SCAN+rVV10 single point with band energies, 7 runs (30 atoms, 72 k-points, spin-polarised): from 1.9 min (bands at 2 k-points) to 15 min (bands at 175 k-points) on 16 vCPUs (Intel Xeon), summing to 57 min.", "BoltzTraP2, band interpolation and Boltzmann transport (30 atoms, 20 bands, 696 irreducible k-points): 14 s on 4 vCPUs (AMD EPYC).", "Together these used 15 vCPU-hours."]}}